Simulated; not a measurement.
{"formula": "Na4Fe2(PO4)3", "space_group": "R-3c", "property": "Raman spectrum", "method": {"name": "harmonic modes at Γ, from force constants by displacements in r²SCAN+U", "program": "The DFT code, with our own scripts for the modes and their symmetries", "known_error": "In our tests on 11 magnets with a gap, ten of them with a U, half of 62 measured Raman lines were met within 1.2%, and nine in ten within 3.8%; none of those crystals had an imaginary mode at Γ."}, "notes": ["Only a few kinds of bond are examined in naming a mode's motion, so it may also stretch others.", "Scattering by magnons is left out.", "The remaining notes are on the crystal's structure and ground state.", "In our tests on oxides, the gap in r²SCAN with a U missed measured ones by 0.5 eV on average, and was about as often too wide as too narrow.", "r²SCAN+U can choose the wrong magnetic order, or give one to a crystal that really has none."], "caution": "Some of these results are doubtful; see the notes after them.", "structure": {"cell": {"a": 8.972, "c": 21.062}, "sites": [["Na", "6b", 0, 0, 0], ["Na", "18e", 0.3647, 0, 0.25], ["Fe", "12c", 0, 0, 0.1489], ["P", "18e", 0.7011, 0, 0.25], ["O", "36f", 0.0101, 0.2061, 0.6903], ["O", "36f", 0.016, 0.1873, 0.4172]], "relaxed_in": "r²SCAN+U (U = 2.5 eV on Fe)", "starting_structure": "a measured one from the Crystallography Open Database"}, "values": {"lines_allowed_by_symmetry": 29, "strongest_line_cm-1": null, "strongest_line_percent_of_area": null, "strongest_line_efficiency_1e-9_per_cm_per_sr": null, "total_efficiency_1e-9_per_cm_per_sr": null, "lines": [{"frequency_cm-1": 100, "symmetry": "Eg", "kinetic_energy_and_motion": "O 69%, Fe 16%"}, {"frequency_cm-1": 111, "symmetry": "Eg", "kinetic_energy_and_motion": "Na 75%, O 22%"}, {"frequency_cm-1": 140, "symmetry": "A1g", "kinetic_energy_and_motion": "O 44%, Fe 33%"}, {"frequency_cm-1": 142, "symmetry": "Eg", "kinetic_energy_and_motion": "Na 71%, O 23%"}, {"frequency_cm-1": 147, "symmetry": "Eg", "kinetic_energy_and_motion": "O 59%, Fe 24%"}, {"frequency_cm-1": 151, "symmetry": "A1g", "kinetic_energy_and_motion": "Na 75%"}, {"frequency_cm-1": 154, "symmetry": "Eg", "kinetic_energy_and_motion": "O 53%, P 20%; shifts PO₄ groups"}, {"frequency_cm-1": 178, "symmetry": "Eg", "kinetic_energy_and_motion": "Na 45%, O 40%"}, {"frequency_cm-1": 186, "symmetry": "Eg", "kinetic_energy_and_motion": "O 55%, Fe 34%"}, {"frequency_cm-1": 202, "symmetry": "A1g", "kinetic_energy_and_motion": "O 65%, Fe 26%"}, {"frequency_cm-1": 218, "symmetry": "Eg", "kinetic_energy_and_motion": "O 53%, Na 33%"}, {"frequency_cm-1": 233, "symmetry": "Eg", "kinetic_energy_and_motion": "O 60%, Na 27%"}, {"frequency_cm-1": 269, "symmetry": "A1g", "kinetic_energy_and_motion": "O 53%, Fe 26%; shifts PO₄ groups"}, {"frequency_cm-1": 298, "symmetry": "Eg", "kinetic_energy_and_motion": "O 51%, Fe 36%; stretches Fe–O"}, {"frequency_cm-1": 306, "symmetry": "Eg", "kinetic_energy_and_motion": "Fe 51%, O 35%"}, {"frequency_cm-1": 425, "symmetry": "A1g", "kinetic_energy_and_motion": "O 99%; bends PO₄ groups"}, {"frequency_cm-1": 430, "symmetry": "Eg", "kinetic_energy_and_motion": "O 96%; bends PO₄ groups"}, {"frequency_cm-1": 438, "symmetry": "Eg", "kinetic_energy_and_motion": "O 97%; bends PO₄ groups"}, {"frequency_cm-1": 441, "symmetry": "A1g", "kinetic_energy_and_motion": "O 97%; bends PO₄ groups"}, {"frequency_cm-1": 546, "symmetry": "Eg", "kinetic_energy_and_motion": "O 72%, P 27%; bends PO₄ groups"}, {"frequency_cm-1": 557, "symmetry": "Eg", "kinetic_energy_and_motion": "O 73%, P 25%; bends PO₄ groups"}, {"frequency_cm-1": 566, "symmetry": "A1g", "kinetic_energy_and_motion": "O 71%, P 26%; bends PO₄ groups"}, {"frequency_cm-1": 610, "symmetry": "Eg", "kinetic_energy_and_motion": "O 70%, P 28%; bends PO₄ groups"}, {"frequency_cm-1": 976, "symmetry": "Eg", "kinetic_energy_and_motion": "O 83%, P 16%; stretches P–O"}, {"frequency_cm-1": 997, "symmetry": "Eg", "kinetic_energy_and_motion": "O 66%, P 34%; stretches P–O antisymmetrically"}, {"frequency_cm-1": 1001, "symmetry": "A1g", "kinetic_energy_and_motion": "O 98%; stretches P–O symmetrically"}, {"frequency_cm-1": 1025, "symmetry": "Eg", "kinetic_energy_and_motion": "O 63%, P 37%; stretches P–O antisymmetrically"}, {"frequency_cm-1": 1044, "symmetry": "Eg", "kinetic_energy_and_motion": "O 61%, P 39%; stretches P–O antisymmetrically"}, {"frequency_cm-1": 1046, "symmetry": "A1g", "kinetic_energy_and_motion": "O 60%, P 39%; stretches P–O antisymmetrically"}], "optical_modes_by_where_symmetry_allows_them": {"Raman": "9A1g + 20Eg", "infrared": "11A2u + 21Eu", "neither Raman nor infrared": "10A1u + 11A2g"}}, "ground_state": {"method": "r²SCAN+U", "program": "dft", "energy_above_hull_meV_per_atom": 14, "magnetic_order": "antiferromagnetic"}, "notes_on_the_results": {"notes": ["The lines' areas aren't calculated. The DFT code gives a magnet's only in a GGA, and in PBEsol without a U this one has no gap, or almost none.", "An imaginary frequency means that in r²SCAN+U the crystal would distort along that vibration. Moving the atoms along the vibration at 230i cm⁻¹ would lower the space group to R-3.", "An imaginary mode, A2g at 230i cm⁻¹, isn't Raman-active, and so isn't among the lines.", "Its harmonic spectrum, by frozen waves, has a mode of 185i cm⁻¹ at Γ, so the crystal may distort at 0 K, and all of this is for the undistorted structure."]}, "run_times": {"this_property": ["r²SCAN+U finite-difference Γ-point phonons with their ground state (42 atoms, 108 k-points, spin-polarised): 2.6 h on 16 vCPUs (Intel Xeon).", "PBEsol single point (42 atoms, 3×3×3 k-mesh, spin-polarised): 58 s on 4 vCPUs (Intel Xeon).", "Together these used 42 vCPU-hours."]}}